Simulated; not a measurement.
{"formula": "HfB2", "space_group": "P6/mmm", "property": "relaxed structure and ground state", "method": {"name": "r²SCAN+D3", "program": "dft", "in_general": "The crystal is relaxed with density functional theory in a plane-wave PAW code, using r²SCAN+D3, with spin. That is r²SCAN, a meta-GGA functional, with the D3(BJ) correction for dispersion forces. DFT starts from a learned potential's guess (PET-MAD or PET-OMat) where that lies near the starting structure, and from the starting structure too where the guess goes far. A few collinear magnetic orders are tried wherever a moment survives, and the relaxation keeps the starting symmetry unless such an order lowers it. All this is at 0 K, for perfectly ordered crystals, without zero-point energy, spin–orbit coupling or a Hubbard U. D3 adds an attraction between pairs of atoms, whose strength goes by their elements and their numbers of neighbours. It is used with Becke–Johnson damping and without its three-body term. D4 has one, but its pair terms differ too, since they depend on charges and have other fitted numbers. In the binding between layers, chains or molecules, that difference outweighed the triples in about half of 38 crystals that we compared. For some elements the pairs' strength can change abruptly with the number of neighbours, which put steps of up to 75 meV per atom in the energies of their measured crystals as we scaled the cells. Such steps turned up with Cr, Mn, Fe, Co, Ni, Ge, Mo, Tc, Ru, Pd, In, Sn, W, Re, Tl and Pb, though seldom with some of them."}, "structure": {"cell": {"a": 3.126, "c": 3.464}, "sites": [["Hf", "1a", 0, 0, 0], ["B", "2d", "1/3", "2/3", 0.5]], "relaxed_in": "r²SCAN+D3", "starting_structure": "a measured one from the Crystallography Open Database", "before_relaxation": {"space_group": "P6/mmm", "cell": {"a": 3.14, "c": 3.48}, "sites": [["Hf", "1a", 0, 0, 0], ["B", "2d", "1/3", "2/3", 0.5]]}}, "values": {"volume_Å3_per_atom": 9.77, "density_g_per_cm3": 11.34, "formation_energy_eV_per_atom": -1.105, "band_gap_eV": 0.0, "magnetic_order": "none"}, "measured": ["Measured at an unlisted temperature: a = 3.140 Å and c = 3.480 Å (Holleck, Journal of Nuclear Materials, 1967; COD 1510711). The relaxed volume is 1.4% smaller."], "notes_on_the_results": {"notes": ["Relaxed HfB₂: space group P6/mmm, 3 atoms in the primitive cell, 9.77 Å³ per atom, 11.34 g/cm³", "Neighbours: Hf has 12 B at 2.50 Å and 8 Hf (6 at 3.13 and 2 at 3.46 Å). B has 3 B at 1.80 Å and 6 Hf at 2.50 Å.", "Formation energy: −1.105 eV per atom, from hcp Hf (space group P6_3/mmc) and α-rhombohedral B (space group R-3m).", "Magnetism: no moments. No lower state came from starting with parallel spins.", "Band gap (r²SCAN+D3): none, so it is a metal. Its electrons could fill whole bands, but these overlap the next by at least 1.33 eV. The density of states at the Fermi level, averaged over about 0.1 eV, is 0.09 per eV per atom."]}, "run_times": {"this_calculation": ["r²SCAN+D3 single point, 4 runs (3 atoms): from 2 s (448 k-points, spin-polarised) to 4 s (1,210 k-points, spin-polarised, light settings) on 4 vCPUs, summing to 12 s.", "r²SCAN+D3 relaxation, 2 runs (3 atoms): 5 s (1,584 k-points, 5 steps) and 20 s (8,379 k-points, 6 steps) on 4 vCPUs (AMD EPYC).", "r²SCAN+D3 single point with band energies (3 atoms, 1,859 k-points, bands at 500 k-points): 4 s on 4 vCPUs (AMD EPYC).", "s-dftd3, D3 dispersion energies at several volumes (3 atoms): 1 s on 4 vCPUs (Intel Xeon).", "Together these used 2.8 vCPU-minutes."]}}